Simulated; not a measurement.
{"formula": "NiIrTe4", "space_group": "P2/m", "property": "one free layer's structure and bands, and the energy to peel it off the crystal", "method": {"name": "r²SCAN+rVV10", "program": "dft", "known_error": "In our tests its exfoliation energies lay within the wide scatter of measurements for three crystals and 35% under the one measurement for a fourth, and of gapless layers only graphene has been compared, whose work function it put 0.3 eV too low."}, "notes": ["Energies are for each Å² that the layer has in the crystal.", "The layer's values leave out spin–orbit coupling.", "The shortest contact between the crystal's layers is Te–Te.", "The layer was relaxed with about 14 Å of vacuum between its images, keeping its symmetry, and wasn't tested for distortions or unstable vibrations. Its cell is converged to about 0.3% by its stress, with any steps made between relaxations in fixed cells.", "The space group and the ground state are the bulk crystal's, as are the sizes of the errors in the later notes, though their warnings about the method hold for the layer too."], "structure": {"free_layer": {"layer_group_in_its_standard_setting": "p2/m11", "cell": {"a": 3.821, "b": 6.482, "gamma": 90.0}, "columns": ["element", "x", "y", "height_Å"], "atoms": [["Ni", 0.0, 0.0, 0.0], ["Ir", 0.5, 0.5, 0.0], ["Te", 0.0, 0.3296, -1.462], ["Te", 0.5, 0.8464, -1.382], ["Te", 0.5, 0.1536, 1.382], ["Te", 0.0, 0.6704, 1.462]], "relaxed_in": "r²SCAN+rVV10"}, "bulk_crystal": {"cell": {"a": 5.341, "b": 3.94, "c": 6.745, "beta": 90.6}, "sites": [["Ni", "1a", 0, 0, 0], ["Ir", "1f", 0, 0.5, 0.5], ["Te", "2m", 0.2591, 0, 0.3386], ["Te", "2n", 0.235, 0.5, 0.845]], "relaxed_in": "r²SCAN+rVV10", "starting_structure": "a calculated one from the Alexandria database"}}, "values": {"exfoliation_energy_meV_per_Å2": 40.9, "exfoliation_energy_meV_per_atom": 181, "layer_band_gap_eV": 0.0, "layer_states_at_fermi_level_per_eV_per_atom": 0.47, "layer_work_function_eV": 4.97, "layer_magnetic_order": "none", "layer_thickness_between_outermost_nuclei_Å": 2.92, "layer_strain_when_freed_percent": {"least": -3.9, "greatest": -3.0}, "layer_spacing_in_the_crystal_Å": 5.34, "shortest_contact_between_layers_Å": 3.35}, "ground_state": {"method": "r²SCAN+rVV10", "program": "dft", "energy_above_hull_meV_per_atom": 5, "magnetic_order": "none"}, "run_times": {"this_property": ["r²SCAN+rVV10 single point, 13 runs (6 atoms): from 16 s to 51 s (both of those: 1,638 k-points) on 16 vCPUs (AMD EPYC), summing to 5.8 min.", "r²SCAN+rVV10 single point, 2 runs (6 atoms, cell with vacuum): 20 s (126 k-points) and 22 s (135 k-points) on 4 vCPUs (AMD EPYC).", "r²SCAN+rVV10 relaxation in a fixed cell, 7 runs (6 atoms, 126 k-points, cell with vacuum): from 11 s (4 steps) to 22 s (6 steps) on 16 vCPUs (AMD EPYC), summing to 1.7 min.", "r²SCAN+rVV10 single point with band energies (6 atoms, 135 k-points, bands at 161 k-points, cell with vacuum): 15 s on 16 vCPUs (AMD EPYC).", "Together these used 2.1 vCPU-hours."]}}